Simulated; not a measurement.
{"formula": "AgCu3In4Te8", "space_group": "P1", "property": "electronic permittivity and Born charges", "method": {"name": "HSE06 perturbation theory, with the ions held, on the structure from r²SCAN+rVV10", "program": "dft", "known_error": "In our tests of HSE06 on 19 crystals without moments, the electronic permittivity was typically 2% from the measured one, and at worst 35% too low."}, "notes": ["The structure's stability wasn't tested in HSE06.", "The remaining notes are on the crystal's structure and ground state.", "The ground state's two gaps alone don't show whether spin–orbit coupling has inverted the bands.", "r²SCAN+rVV10 puts Cu's and Ag's filled d levels too high, so such a compound's gap is typically 0.6 to 1.1 eV too narrow, and can close.", "With spin–orbit coupling a gap in r²SCAN+rVV10 is usually too narrow, unless the bands are inverted, so it needn't be nearer the real one than the gap without."], "caution": "Some of these results are doubtful; see the notes after them.", "structure": {"cell": {"a": 6.255, "b": 7.669, "c": 11.719, "alpha": 77.33, "beta": 74.52, "gamma": 65.94}, "sites": [["Ag", "1a", 0, 0, 0], ["Cu", "1a", -0.002, 0.5024, 0.4978], ["Cu", "1a", 0.7463, 0.1274, 0.3798], ["Cu", "1a", 0.7517, 0.6254, 0.8675], ["In", "1a", 0.2471, 0.3764, 0.1273], ["In", "1a", 0.2506, 0.8768, 0.6197], ["In", "1a", 0.5002, 0.2561, 0.7444], ["In", "1a", 0.4981, 0.7466, 0.2529], ["Te", "1a", 0.0875, 0.813, 0.4357], ["Te", "1a", 0.1013, 0.3305, 0.9322], ["Te", "1a", 0.3682, 0.2085, 0.5452], ["Te", "1a", 0.4005, 0.6872, 0.0475], ["Te", "1a", 0.6386, 0.064, 0.1994], ["Te", "1a", 0.6573, 0.5658, 0.6828], ["Te", "1a", 0.8674, 0.9218, 0.8163], ["Te", "1a", 0.8731, 0.4206, 0.3301]], "relaxed_in": "r²SCAN+rVV10", "starting_structure": "a calculated one from the Materials Project"}, "values": {"electronic_permittivity": null, "refractive_index": null, "principal_refractive_indices": null, "birefringence": null, "reflectance_below_the_gap": null, "electronic_polarisability_Å3_per_formula_unit": null, "electronic_permittivity_tensor": null, "born_charges_e": null}, "ground_state": {"method": "r²SCAN+rVV10", "program": "dft", "energy_above_hull_meV_per_atom": 2, "magnetic_order": "none"}, "notes_on_the_results": {"notes": ["The numbers that follow are only as calculated, and are too unsure to count as results. The response to a field didn't converge with the k-points of our usual mesh, and no finer one was run.", "Electronic permittivity ε∞, with the ions held: principal values of 8.62, 8.70 and 8.89, with a mean of 8.74. Well below the gap and above the vibrations, the mean gives a refractive index of 2.956, and the birefringence is 0.045.", "Born charges in e, as means over directions, with their range over an element's sites: Ag +1.07, Cu +0.88 to +0.90, In +2.76 to +2.78, Te −1.91 to −1.80.", "Where the gap without exact exchange is narrow or closed, as it is here, HSE06's electronic permittivity can be far off.", "Spin–orbit coupling may invert the bands, and these values, which leave it out, could then be far off."]}, "run_times": {"this_property": ["HSE06 single point (16 atoms, 18 k-points): 80 s on 16 vCPUs (Intel Xeon).", "HSE06 DFPT permittivity and Born charges with their ground state (16 atoms, 18 k-points): 24 min on 32 vCPUs (Intel Xeon).", "Together these used 13 vCPU-hours."]}}